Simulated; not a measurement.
{"formula": "TlPt2Se3", "space_group": "P-3m1", "property": "self-trapping of a carrier as a small polaron", "of": {"carrier": "electron"}, "method": {"name": "r²SCAN supercell at one k-point, searched from several distortions in PBEsol, with the carrier's self-interaction avoided by taking its energy from an orbital of the distorted, neutral cell and its forces from a run with a twentieth of it", "program": "VASP 6.6.1, with our DFT code for the permittivities", "known_error": "In 34 cases in oxides and halides, of which only three were free holes, it agreed with measurement on whether a carrier traps itself."}, "notes": ["A starting distortion around a single atom was calculated for Pt and Tl, and for no other element.", "The values leave out spin–orbit coupling."], "caution": "The crystal's structure or ground state is in some doubt; see the notes after the results.", "values": {"trapping_energy_eV": 0.0}, "structure": {"cell": {"a": 7.465, "c": 6.019}, "sites": [["Tl", "2d", "1/3", "2/3", 0.3448], ["Pt", "1a", 0, 0, 0], ["Pt", "3e", 0.5, 0, 0], ["Se", "6i", 0.1695, 0.8305, 0.7916]], "relaxed_in": "r²SCAN", "starting_structure": "a calculated one from the Materials Project"}, "ground_state": {"method": "r²SCAN", "program": "our DFT code", "energy_above_hull_meV_per_atom": 0, "magnetic_order": "none"}, "notes_on_the_results": {"notes": ["The supercell has 48 atoms, and its images lie 9.6 Å apart. In that cell, at one mean-value k-point, away from Γ, VASP relaxed five starting distortions with PBEsol, in which none bound the electron, and then the likeliest of them with r²SCAN. In r²SCAN, at that k-point, the undistorted cell's lowest empty orbital is 49% on Pt, 38% on Se and 13% on Tl, counting only what lies within spheres about the atoms, which would miss much of it if it is s-like.", "No self-trapped electron was found. From the likeliest starting structure it spread too far to count as localised in both functionals, even when the forces that it exerts on the atoms were artificially increased. So the trapping energy is given as 0. A large polaron, wider than the cell, isn't ruled out.", "The remaining notes are on the crystal's structure and ground state.", "Without spin–orbit coupling, a narrow gap in r²SCAN of a compound of Sb, Te, Hg or Tl can be too wide as well as too narrow."]}, "run_times": {"this_property": ["Our DFT code, r²SCAN single point, 2 runs (12 atoms): 5 s (36 k-points) and 16 s (150 k-points) on 4 vCPUs.", "Our DFT code, r²SCAN DFPT Γ-point phonons, permittivity and Born charges with their ground state (12 atoms, 5×5×5 k-mesh, 175-point k-mesh for the density and further k-points of its own for the field's response): 99 s on 16 vCPUs (AMD EPYC)."]}}